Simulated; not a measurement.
{"title": "H₂O breaking the last Si–O back bond of (*O)Si(OH)₃, with a second H₂O as the proton's relay, on amorphous SiO₂ with 4.1 OH per nm² (after 2 H₂O), at site 3", "sort": "cleavage of the last back bond", "process": "chemical etching, by neutral molecules or atoms in a vacuum, with no ions, light or solvent", "equation": "(*O)Si(OH)₃ + H₂O(g) + H₂O(g) → *OH + H₂O(g) + Si(OH)₄(g)", "notation": "A star marks an atom that is bound to the rest of the solid, a dot a dangling bond, and (g) one molecule or atom in the gas.", "surface": "amorphous SiO₂ with 4.1 OH per nm². The surface had already been through (*O)₃Si(OH) + H₂O(g) → (*O)₂Si(OH)₂ + *OH. Then came (*O)₂Si(OH)₂ + H₂O(g) → (*O)Si(OH)₃ + *OH. Each earlier step gave the lowest such product that a search found, whatever its barrier. The values are those of this slab's site 3 alone, and a glass's other sites can differ widely, even with the same formula.", "molecules": ["H₂O, water"], "series": [{"series": "A molecule breaks one of a surface atom's bonds (the etchant: H₂O; the surface: amorphous SiO₂ with 4.1 OH per nm²; the site: 3; the bond: to *O (a back bond); the atom's end groups: (OH)₃; the atom's bonds to the solid: 1; the earlier steps: 2 × H₂O)", "what_changes": "the proton's relay", "here": "H₂O"}, {"series": "A molecule breaks one of a surface atom's bonds (the etchant: H₂O; the proton's relay: H₂O; the atom's end groups: (OH)₃; the atom's bonds to the solid: 1; the earlier steps: 2 × H₂O; the kind of bond: one to the solid)", "what_changes": "the surface and its site", "here": "amorphous SiO₂ with 4.1 OH per nm²; site 3; (*O)Si(OH)₃; bond to *O (a back bond)"}, {"series": "A molecule breaks one of a surface atom's bonds (the etchant: H₂O; the proton's relay: H₂O; the surface: amorphous SiO₂ with 4.1 OH per nm²; the site: 3; the atom's end groups at first: (OH); the kind of bond: one to the solid; the earlier steps' gas: H₂O)", "what_changes": "the number of earlier steps on that atom", "here": "2, (*O)Si(OH)₃, bond to *O (a back bond)"}], "method": {"slab": "The slab was cut from a glass that the learned potential PET-MAD-S 1.6 quenched from the melt, and that r²SCAN+rVV10 relaxed to zero stress. Its lower part is held, and the cut bonds there are capped with H or OH. That potential chose which silanols to condense, and annealed the top, and r²SCAN+rVV10 then chose among several forms. For this record DFT relaxed all but the 34 held atoms of the slab's 107 (Si₂₉H₁₆O₆₂), in a periodic cell of 12.05 by 12.04 Å at 91° (1.45 nm²) that is 27.5 Å high. The cell's sides and the held atoms' places were set beforehand, with our DFT code, another plane-wave PAW code.", "dft": "Plane-wave PAW DFT in VASP 6.6.1, with a cutoff of 500 eV, the Γ point alone, Gaussian smearing of 0.01 eV and a dipole correction. Each gas is one molecule in a box, at the same cutoff. The PAW datasets are VASP's H_GW, O_GW_new and Si, whose projectors are applied in real space on slabs. Structures were converged on r²SCAN+rVV10's own forces, to 0.03 eV/Å unless a doubt says otherwise, by our optimiser, in which a learned potential only chooses the next point. Each energy is then a single point from a fresh start, with its total moment held at a whole number. Where a closed shell on a slab had orbitals that polarise easily, or a narrow gap, a start with opposed moments was tried too, and a triplet if that won, if the gap was narrow or, in r²SCAN+rVV10, if one atom had filled and empty levels close together. A molecule with a small gap was tried at other total moments. Other methods began from r²SCAN+rVV10's moments, and on a slab kept an open shell's total. The lowest state is given, and that search can miss a lower one. The values in HSE06-D3(BJ), rev-vdW-DF2 and RPBE are such single points on r²SCAN+rVV10's structures, and not those methods' own minima or saddles. RPBE has no dispersion term, so can put a state that dispersion binds, as it does a large adsorbed molecule, far too high. Short launches in RPBE start each run, seed its spins, and print the charges of r²SCAN+rVV10's orbitals, which they then hold still. Their energies and forces, of which VASP can warn, aren't used. HSE06's exact exchange is on VASP's coarser grid (PRECFOCK = Fast), which by an estimate puts about 1% of such cases off by 0.02 to 0.05 eV, or over 10% of a small value.", "search": "Paths were searched with the potential PET-MAD (PET-MAD-S 1.6, learned from r²SCAN without spin), with D3(BJ) added. From 1 choice of reacting atoms it relaxed 179 poses with the bonds half made, tried to climb from 34 of them to saddles, and drove the bonds from 16 other starts, and found 33 paths, repeats included. 8 of the lowest paths were then tried in DFT. The record gives one that runs downhill from the gas if there is one, and otherwise the lowest, preferring those without side reactions. Each saddle has a negative curvature in DFT, and was followed down on both sides. A lower path, or another reaction altogether, may exist. Any barrier between the gas and the path's start wasn't searched for in DFT. Beside those counts, a second search from 40 new starts, with another learned potential, offered DFT two further paths. The lowest product was also sought by a second search, from new starts. Adsorbed forms were then sought again, by 236 relaxations on PET-MAD, this time also keeping those in which a proton passes to a base. DFT relaxed none of the new forms.", "clusters": "A value “on a cluster” is the slab's in HSE06-D3(BJ), plus the named method's less HSE06-D3(BJ)'s on H10O6Si2, which is cut from each structure around the reacting atoms, with H on its 3 cut bonds. A gas is its own cluster. Those runs are PySCF's, all-electron and scalar-relativistic (X2C), with density fitting and no counterpoise correction. The functionals are in x2c-TZVPPall with added diffuse functions, and the VV10 and rVV10 terms are evaluated on densities that were converged without them. CCSD(T) is on restricted Hartree–Fock orbitals in x2c-TZVPPall, with a frozen core, and without the empty natural orbitals that MP2 and HSE06 hardly fill. MP2 adds those orbitals and the step to x2c-QZVPPall with diffuse functions, without extrapolating. Whatever the cluster leaves out, such as most of a molecule's binding by dispersion, stays the hybrid's. As a test of the cut, the change from r²SCAN+rVV10 to HSE06-D3(BJ) in the barrier differs by 0.05 eV between cluster and slab, or 3% of that value. In six steps of deposition, ωB97M-V's values on a cluster lay a mean 0.07 eV (6%) from its values on the whole slab in our DFT code, mostly binding more, and 0.19 eV (25%) for one adsorption.", "zero_point_terms": "They are harmonic, from the vibrations of 15 atoms at and around the reacting bonds, with all the others held. DFT's are from central differences of 0.03 Å, which soften the turning of an X–H, so that a free H₂'s or HF's reads up to about 200i cm⁻¹. "}, "known_errors": ["Where 17 saddles from the same search were set against experiments, mostly for small molecules on silicon and metals, r²SCAN+rVV10's energy from the gas was off by 0.38 eV on average (70% of their mean size), and too low in 16. Against seven measured activation energies of eliminations from silanes, halodisilanes and germanes in the gas, r²SCAN+rVV10 with zero-point terms was off by 0.18 eV on average (8%), and missed our mark on the changes between like reactions (0.28 eV off, or about 100% of their mean size). On those molecules ωB97M-V (7%) and CCSD(T) (5%) met our marks. The highest step of one atom's removal didn't predict the measured activation energies of eight whole etches of Si and SiO₂, and missed our mark. Three of those, all by halogens or their atoms, had a stage for which no path to a stable product was found, and the other five were off by 0.8 eV on average (about 80%). These checks, and any counts of repeated searches, are from calculations in our DFT code, another code. The quickest 26 of 28 steps that were searched afresh in both codes had the same sort of outcome, though in one a search found only a part of the path. Their r²SCAN+rVV10 barriers and other energies differed by a mean 0.018 eV (under 2%), and by at most 0.05 eV but for two reaction energies (0.13 and 0.28 eV), whose searches probably found different products. The other 2 weren't compared.", "In a random 44 steps with a whole barrier, a harder search from another seed moved that by a mean 0.04 eV (3%), and lowered no highest saddle by over 0.05 eV, but in two it found only a barrier 0.3 or 0.5 eV (5 or 48%) higher. Of eight with a partial or stray path, it lowered one by 1.05 eV (75% of those barriers' mean). Of 11 with no barrier, it gave a saddle in one. ", "Energies are electronic ones, extrapolated to no smearing, with no zero-point, thermal or entropy terms and no spin–orbit coupling. They hold for this slab and coverage, and the slab's size wasn't varied for this case.", "A lower adsorbed form may still lie nearby. ", "A surface that earlier steps prepared may not be in its lowest form. "], "doubts": ["This is one patch of 1.5 nm² of one glass, whose sites differ from each other and from other patches'. It has strained small rings, and hollows about 5 Å deep.", "Some of these results are doubtful; see the notes after them."], "reacting_bonds": {"mechanism_searched": "The reacting Si atom gains OH, and the O atom from which it parts gains H. The proton goes by way of a second H₂O, which takes it and gives up one of its own.", "site_and_mechanism": "by a relay", "bonds_to_form": ["Si79–O108", "O111–H109", "O70–H112"], "bonds_to_break": ["O108–H109", "O111–H112", "Si79–O70"]}, "outcome": "One saddle was found on the path. The step's largest rise is from the adsorbed complex to the products apart.", "values": [{"quantity": "barrier", "definition": "The energy of the saddle less that of the adsorbed complex. The path itself starts 0.15 eV above the latter, and no barrier between those two was calculated.", "eV": {"r²SCAN+rVV10": 1.65, "CCSD(T) on a cluster": 1.83, "HSE06-D3(BJ)": 1.81, "rev-vdW-DF2": 1.7, "RPBE": 2.18, "ωB97M-V on a cluster": 1.75}, "agreement": "The slab's 3 methods with dispersion span 0.16 eV, or 10% of r²SCAN+rVV10's value.", "zero_point_term_to_add_eV": {"r²SCAN+rVV10": 0.02}}, {"quantity": "saddle's energy from the gas", "definition": "The energy of the saddle less that of the reactants apart. It's negative where the saddle lies below the gas's level.", "eV": {"r²SCAN+rVV10": 0.17, "CCSD(T) on a cluster": 0.55, "HSE06-D3(BJ)": 0.42, "rev-vdW-DF2": 0.3, "RPBE": 1.45, "ωB97M-V on a cluster": 0.43}, "agreement": "The slab's 3 methods with dispersion agree on the sign, and span 0.25 eV, or 147% of r²SCAN+rVV10's value. RPBE, without dispersion, has the same sign as r²SCAN+rVV10.", "zero_point_term_to_add_eV": {"r²SCAN+rVV10": 0.24}}, {"quantity": "reverse barrier", "definition": "The energy of the saddle less that of the path's end.", "eV": {"r²SCAN+rVV10": 1.15, "CCSD(T) on a cluster": 1.33, "HSE06-D3(BJ)": 1.31, "rev-vdW-DF2": 1.26, "RPBE": 1.94, "ωB97M-V on a cluster": 1.29}, "agreement": "The slab's 3 methods with dispersion span 0.16 eV, or 14% of r²SCAN+rVV10's value.", "zero_point_term_to_add_eV": {"r²SCAN+rVV10": 0.07}}, {"quantity": "largest rise", "definition": "Each method's own largest rise from one state to a later one, between the reactants and the products, among the states that it calculated. In r²SCAN+rVV10 it's from the adsorbed complex to the products apart.", "eV": {"r²SCAN+rVV10": 2.27, "CCSD(T) on a cluster": 2.11, "HSE06-D3(BJ)": 2.19, "rev-vdW-DF2": 2.1, "RPBE": 2.18, "ωB97M-V on a cluster": 2.12}, "agreement": "The slab's 3 methods with dispersion span 0.17 eV, or 7% of r²SCAN+rVV10's value.", "zero_point_term_to_add_eV": {"r²SCAN+rVV10": -0.23}}, {"quantity": "adsorption energy", "definition": "The energy of the adsorbed complex less that of the reactants apart. It's negative where the gas binds, before it reacts. Only places near the reacting sites were searched.", "eV": {"r²SCAN+rVV10": -1.48, "CCSD(T) on a cluster": -1.28, "HSE06-D3(BJ)": -1.39, "rev-vdW-DF2": -1.4, "RPBE": -0.73, "ωB97M-V on a cluster": -1.32}, "agreement": "The slab's 3 methods with dispersion agree on the sign, and span 0.09 eV, or 6% of r²SCAN+rVV10's value. RPBE, without dispersion, has the same sign as r²SCAN+rVV10.", "zero_point_term_to_add_eV": {"r²SCAN+rVV10": 0.22}}, {"quantity": "reaction energy", "definition": "The energy of the products apart less that of the reactants apart. It's negative where the step releases energy. The surface after was relaxed from this path's end, and may not be in its lowest form.", "eV": {"r²SCAN+rVV10": 0.79, "CCSD(T) on a cluster": 0.83, "HSE06-D3(BJ)": 0.8, "rev-vdW-DF2": 0.7, "RPBE": 0.09, "ωB97M-V on a cluster": 0.8}, "agreement": "The slab's 3 methods with dispersion agree on the sign, and span 0.10 eV, or 13% of r²SCAN+rVV10's value. RPBE, without dispersion, has the same sign as r²SCAN+rVV10.", "zero_point_term_to_add_eV": {"r²SCAN+rVV10": 0.0}}, {"quantity": "reaction energy before anything leaves", "definition": "The energy of the path's end less that of the reactants apart.", "eV": {"r²SCAN+rVV10": -0.98, "CCSD(T) on a cluster": -0.78, "HSE06-D3(BJ)": -0.89, "rev-vdW-DF2": -0.96, "RPBE": -0.5, "ωB97M-V on a cluster": -0.86}, "agreement": "The slab's 3 methods with dispersion agree on the sign, and span 0.09 eV, or 9% of r²SCAN+rVV10's value. RPBE, without dispersion, has the same sign as r²SCAN+rVV10.", "zero_point_term_to_add_eV": {"r²SCAN+rVV10": 0.17}}, {"quantity": "desorption energy of what leaves", "definition": "The energy of the products apart less that of the path's end. It includes the surface's relaxation afterwards, and no barrier to it was searched for.", "eV": {"r²SCAN+rVV10": 1.78, "CCSD(T) on a cluster": 1.6, "HSE06-D3(BJ)": 1.69, "rev-vdW-DF2": 1.66, "RPBE": 0.59, "ωB97M-V on a cluster": 1.66}, "agreement": "The slab's 3 methods with dispersion agree on the sign, and span 0.12 eV, or 7% of r²SCAN+rVV10's value. RPBE, without dispersion, has the same sign as r²SCAN+rVV10.", "zero_point_term_to_add_eV": {"r²SCAN+rVV10": -0.17}}], "rate_constants": {"about": "log₁₀ of rates in s⁻¹ over one saddle at one site, by harmonic transition-state theory. Each takes its method's energies, and r²SCAN+rVV10's quantum vibrations of the atoms that the zero-point terms cover, with those under 50 cm⁻¹ raised to that. The spread is that of the methods with dispersion. It isn't the whole error, since tunnelling, other paths, anharmonic motion and the other atoms' entropy are left out. None is given where a barrier is too low for the theory, or from a molecule that the method binds by under 3kT. They haven't been checked against measurements, and aren't rates of growth or etching.", "tables": [{"of": "From the adsorbed complex over the saddle. The molecule can desorb instead, so this doesn't rank gases by how readily they react. The products lie above this saddle, so the whole step can be far slower.", "rates": [{"celsius": 25, "log10_per_second": {"r²SCAN+rVV10": -16.6, "CCSD(T) on a cluster": -19.6, "HSE06-D3(BJ)": -19.3, "rev-vdW-DF2": -17.3, "RPBE": -25.5, "ωB97M-V on a cluster": -18.3}, "spread_in_decades": 3.0}, {"celsius": 250, "log10_per_second": {"r²SCAN+rVV10": -4.6, "CCSD(T) on a cluster": -6.3, "HSE06-D3(BJ)": -6.2, "rev-vdW-DF2": -5.0, "RPBE": -9.7, "ωB97M-V on a cluster": -5.6}, "spread_in_decades": 1.7}, {"celsius": 600, "log10_per_second": {"r²SCAN+rVV10": 1.7, "CCSD(T) on a cluster": 0.7, "HSE06-D3(BJ)": 0.8, "rev-vdW-DF2": 1.4, "RPBE": -1.3, "ωB97M-V on a cluster": 1.1}, "spread_in_decades": 1.0}]}, {"of": "Backwards from the path's end over the saddle. The molecule can desorb instead, so this doesn't rank gases by how readily they react.", "rates": [{"celsius": 25, "log10_per_second": {"r²SCAN+rVV10": -10.0, "CCSD(T) on a cluster": -12.9, "HSE06-D3(BJ)": -12.7, "rev-vdW-DF2": -11.7, "RPBE": -23.3, "ωB97M-V on a cluster": -12.3}, "spread_in_decades": 2.9}, {"celsius": 250, "log10_per_second": {"r²SCAN+rVV10": -1.5, "CCSD(T) on a cluster": -3.1, "HSE06-D3(BJ)": -3.0, "rev-vdW-DF2": -2.5, "RPBE": -9.1, "ωB97M-V on a cluster": -2.8}, "spread_in_decades": 1.6}, {"celsius": 600, "log10_per_second": {"r²SCAN+rVV10": 2.9, "CCSD(T) on a cluster": 2.0, "HSE06-D3(BJ)": 2.0, "rev-vdW-DF2": 2.4, "RPBE": -1.6, "ωB97M-V on a cluster": 2.2}, "spread_in_decades": 0.9}]}]}, "notes": ["A separate search over sites and conformers found no product of this equation alone that lies more than 0.05 eV below this path's.", "The first search's path had its top at +0.17 eV from the reactants apart in r²SCAN+rVV10, and a saddle at which none of the step's bonds was clearly changing. So the search was repeated from another seed. That gave a path whose saddles and end reach +0.12 eV, and whose reaction energy, with any further reactions, is +0.79 eV. It was less sound or not clearly better, so this record gives the first. The first's reaction energy is +0.79 eV."], "states": {"about": "All of these are r²SCAN+rVV10's, unless a key names another method. An atom's number is its place in the cell, and a bonded neighbour is any atom within about 1.3 times the sum of the covalent radii, which at a saddle can be a mere contact. Energies count from the surface before the step, with any arriving gas far away. An imaginary wavenumber is from DFT's curvature along a direction that the optimiser's model gave, so its size is roughly a lower limit. Stiff vibrations are the harmonic ones above 1300 cm⁻¹, of the atoms around the reacting bonds alone. A slab's gap and edges are those of the whole thin slab at its k-points, surface states and underside included, so they aren't the material's own. Where a molecule has no bound empty level, its LUMO is a state of its box. The dipole is the whole cell's, and is positive where its positive end is on top. Bader's charges are from VASP's smooth valence density, in basins that critic2 found, and in tests lay up to 0.23 e from those of our DFT code (about 6% of Si's, and 10% of H's). ", "in_order": [{"state": "the surface before the step", "is": "a minimum", "lengths_Å": {"Si79–O70": 1.63}, "stiff_vibrations_per_cm": [3558, 3768, 3845], "bonded_neighbours_Å": {"O70": "Si79 1.63, Si72 1.64", "Si79": "O100 1.62, O102 1.63, O70 1.63, O105 1.63"}, "bader_charges_e": {"O70": -1.63, "Si79": 3.22}, "gap_eV": {"r²SCAN+rVV10": 6.25, "HSE06-D3(BJ)": 7.37}, "band_edges_from_the_vacuum_eV": {"r²SCAN+rVV10": {"highest_filled": -7.85, "lowest_empty": -1.6}, "HSE06-D3(BJ)": {"highest_filled": -8.79, "lowest_empty": -1.41}}, "dipole_e_Å": -0.26, "angles_deg": {"Si79–O70–Si72": 128}}, {"state": "the first arriving gas", "is": "a molecule of H₂O", "lengths_Å": {"O108–H109": 0.96}, "stiff_vibrations_per_cm": [1629, 3778, 3882], "bonded_neighbours_Å": {"O108": "H109 0.96, H110 0.96", "H109": "O108 0.96"}, "bader_charges_e": {"O108": -1.25, "H109": 0.62}, "homo_lumo_gap_eV": {"r²SCAN+rVV10": 7.19, "HSE06-D3(BJ)": 7.95}}, {"state": "the second arriving gas", "is": "a molecule of H₂O", "lengths_Å": {"O111–H112": 0.96}, "stiff_vibrations_per_cm": [1629, 3778, 3882], "bonded_neighbours_Å": {"O111": "H112 0.96, H113 0.96", "H112": "O111 0.96"}, "bader_charges_e": {"O111": -1.25, "H112": 0.62}, "homo_lumo_gap_eV": {"r²SCAN+rVV10": 7.19, "HSE06-D3(BJ)": 7.95}}, {"state": "the adsorbed complex", "is": "a minimum off the path, the lowest that was found with the gas whole, which may lie at another site", "energy_eV": -1.48, "lengths_Å": {"O111–H109": 1.74, "O108–H109": 0.99, "O111–H112": 0.98, "O108–H107": 1.6, "H112–O96": 1.83}, "bonded_neighbours_Å": {"O96": "H97 0.97, Si72 1.63", "H107": "O105 1.00", "O108": "H110 0.96, H109 0.99", "H109": "O108 0.99", "O111": "H113 0.98, H112 0.98", "H112": "O111 0.98"}, "bader_charges_e": {"O96": -1.48, "H107": 0.7, "O108": -1.3, "H109": 0.67, "O111": -1.34, "H112": 0.68, "sum over the atoms from the gas": 0.03}, "gap_eV": {"r²SCAN+rVV10": 6.32, "HSE06-D3(BJ)": 7.46}, "dipole_e_Å": -0.38}, {"state": "the path's start", "is": "a minimum", "energy_eV": -1.33, "lengths_Å": {"Si79–O108": 3.74, "O111–H109": 1.83, "O70–H112": 3.88, "O108–H109": 0.98, "O111–H112": 0.98, "Si79–O70": 1.65}}, {"state": "the saddle", "is": "a saddle", "energy_eV": 0.17, "lengths_Å": {"Si79–O108": 1.72, "O111–H109": 0.98, "O70–H112": 1.05, "O108–H109": 1.98, "O111–H112": 1.47, "Si79–O70": 1.92}, "angles_deg": {"H109–O108–Si79": 112, "O70–Si79–O108": 85, "O108–H109–O111": 135, "H112–O111–H109": 89, "O111–H112–O70": 171, "Si79–O70–H112": 109}, "bonded_neighbours_Å": {"O70": "H112 1.05, Si72 1.66, Si79 1.92", "Si79": "O102 1.66, O105 1.70, O100 1.70, O108 1.72, O70 1.92", "O108": "H110 0.96, Si79 1.72", "H109": "O111 0.98", "O111": "H113 0.97, H109 0.98", "H112": "O70 1.05"}, "bader_charges_e": {"O70": -1.56, "Si79": 3.22, "O108": -1.42, "H109": 0.68, "O111": -1.29, "H112": 0.68}, "gap_eV": {"r²SCAN+rVV10": 5.88, "HSE06-D3(BJ)": 7.0}, "dipole_e_Å": -0.39}, {"state": "the path's end", "is": "a minimum", "energy_eV": -0.98, "lengths_Å": {"Si79–O108": 1.59, "O111–H109": 0.97, "O70–H112": 0.97, "O108–H109": 3.05, "O111–H112": 3.1, "Si79–O70": 3.49}, "stiff_vibrations_per_cm": [1653, 3236, 3564, 3588, 3596, 3659, 3760, 3865], "bonded_neighbours_Å": {"O70": "H112 0.97, Si72 1.63", "Si79": "O108 1.59, O105 1.62, O102 1.64, O100 1.67", "O108": "H110 0.99, Si79 1.59", "H109": "O111 0.97", "O111": "H113 0.97, H109 0.97", "H112": "O70 0.97"}, "bader_charges_e": {"O70": -1.51, "Si79": 3.22, "O108": -1.5, "H109": 0.66, "O111": -1.3, "H112": 0.68}, "gap_eV": {"r²SCAN+rVV10": 5.94, "HSE06-D3(BJ)": 7.13}, "dipole_e_Å": -0.69}, {"state": "the surface after the step", "is": "a minimum", "lengths_Å": {"O70–H112": 0.97}, "stiff_vibrations_per_cm": [3715], "bonded_neighbours_Å": {"O70": "H112 0.97, Si72 1.63", "H112": "O70 0.97"}, "bader_charges_e": {"O70": -1.5, "H112": 0.69}, "gap_eV": {"r²SCAN+rVV10": 6.25, "HSE06-D3(BJ)": 7.35}, "band_edges_from_the_vacuum_eV": {"r²SCAN+rVV10": {"highest_filled": -7.95, "lowest_empty": -1.7}, "HSE06-D3(BJ)": {"highest_filled": -8.91, "lowest_empty": -1.56}}, "dipole_e_Å": -0.34}, {"state": "the first leaving gas", "is": "a molecule of H₂O", "lengths_Å": {"O111–H109": 0.96}, "stiff_vibrations_per_cm": [1634, 3777, 3881], "bonded_neighbours_Å": {"H109": "O111 0.96", "O111": "H113 0.96, H109 0.96"}, "bader_charges_e": {"H109": 0.6, "O111": -1.2}, "homo_lumo_gap_eV": {"r²SCAN+rVV10": 7.2, "HSE06-D3(BJ)": 7.95}}, {"state": "the second leaving gas", "is": "a molecule of SiH₄O₄", "lengths_Å": {"Si79–O108": 1.63}, "stiff_vibrations_per_cm": [3849, 3855, 3858, 3861], "bonded_neighbours_Å": {"Si79": "O108 1.63, O102 1.63, O105 1.63, O100 1.63", "O108": "H110 0.96, Si79 1.63"}, "bader_charges_e": {"Si79": 3.23, "O108": -1.45}, "homo_lumo_gap_eV": {"r²SCAN+rVV10": 7.22, "HSE06-D3(BJ)": 7.94}}]}, "structures": {"about": "Positions in Å of the reacting groups and the atoms that hold them, with the vacuum along +z. The minima and saddles are r²SCAN+rVV10's. The slab is periodic in its plane, so two bonded atoms may be printed a cell apart.", "the path's start": "O70 9.24 7.37 14.83; Si72 8.67 5.89 14.49; Si79 9.13 8.14 16.29; O100 9.54 9.70 16.14; H101 10.47 9.92 16.16; O102 7.56 8.05 16.74; H104 7.02 8.76 16.36; O105 10.11 7.39 17.33; H107 9.89 6.48 17.67; O108 9.62 4.94 18.17; H109 10.22 4.32 17.71; H110 8.74 4.56 18.04; O111 11.28 3.50 16.46; H112 10.80 3.93 15.71; H113 12.17 3.85 16.43", "the saddle": "O70 9.61 6.65 15.18; Si72 8.52 5.56 14.55; Si79 9.19 8.18 16.28; O100 9.23 8.99 14.78; H101 9.67 9.85 14.85; O102 7.55 8.03 16.48; H104 7.06 8.75 16.04; O105 10.04 9.47 16.98; H107 10.14 9.33 17.93; O108 9.66 7.17 17.60; H109 11.23 6.06 17.16; H110 9.01 6.48 17.78; O111 11.54 5.56 16.37; H112 10.43 6.15 15.59; H113 12.32 6.06 16.07", "the path's end": "O70 9.35 7.51 14.46; Si72 8.70 6.02 14.50; Si79 8.73 8.82 17.63; O100 9.88 9.33 16.54; H101 9.83 10.24 16.24; O102 7.41 8.33 16.78; H104 7.08 8.99 16.14; O105 8.42 10.12 18.54; H107 7.79 10.07 19.26; O108 9.30 7.57 18.44; H109 11.60 6.53 16.73; H110 9.84 6.88 17.99; O111 10.93 5.93 17.10; H112 9.61 8.03 15.24; H113 10.64 5.39 16.36"}, "notes_on_the_results": {"doubts": ["At the saddle none of the step's own bonds is clearly forming or breaking: each is either well beyond a bond's length or little changed by the unstable mode, in which H113 moves most. So it's either a very loose saddle or that of another motion on the way, such as a group's turning. Values that rest on it are this path's, and a better path may lie lower."]}, "run_times": ["search for the lowest product with the learned potential PET-MAD and D3(BJ), 4 runs (104 to 113 atoms): 470 to 716 s each on 16 vCPUs (AMD EPYC, Intel Xeon).", "relaxations with the learned potential PET-MAD and D3(BJ) (107 atoms): 1,142 s on 8 vCPUs (AMD EPYC).", "search for the step's paths with the learned potential PET-MAD and D3(BJ), 2 runs (113 atoms): 8,703 to 10,849 s each on 16 vCPUs (AMD EPYC).", "starts for a second search with the learned potential PET-MAD and D3(BJ), 2 runs (113 atoms): 437 to 603 s each on 8 vCPUs (AMD EPYC).", "searches for saddles and their ends with a learned potential, and not DFT, 2 runs (113 atoms): 107 to 112 s each on one shared H100.", "single points on a second search's paths with the learned potential PET-MAD and D3(BJ), 2 runs (113 atoms): 318 to 424 s each on 4 vCPUs (AMD EPYC).", "first guesses at the step's saddles with the learned potential PET-MAD and D3(BJ) (110 atoms): 574 s on 16 vCPUs (AMD EPYC).", "relaxations with a learned potential, and not DFT (101 atoms): 29 s on one shared H100.", "checks of the proposed structures with the learned potential PET-MAD and D3(BJ) (110 atoms): 67 s on 8 vCPUs (Intel Xeon).", "search for adsorbed complexes with the learned potential PET-MAD and D3(BJ), 2 runs (113 atoms): 846 to 1,062 s each on 16 vCPUs (AMD EPYC).", "single points of a molecule or a capped cluster in HSE06-D3(BJ), ωB97M-V, r²SCAN+rVV10, in a triple-zeta basis, in PySCF, 8 runs (3 to 18 atoms): 10 to 103 s each on 8 vCPUs (AMD EPYC, Intel Xeon).", "CCSD(T) of a molecule or a capped cluster in a triple-zeta basis, with MP2 in a quadruple-zeta one, in PySCF, 5 runs (3 to 12 atoms): 6 to 108 s each on 8 vCPUs (AMD EPYC, Intel Xeon).", "CCSD(T) of a molecule or a capped cluster in a triple-zeta basis, with MP2 in a quadruple-zeta one, in PySCF, 3 runs (18 atoms): 579 to 682 s each on 16 vCPUs (AMD EPYC, Intel Xeon)."]}